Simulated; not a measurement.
{"formula": "Ba6Au3Ge", "space_group": "P2_1/m", "property": "electric field gradients and quadrupole couplings", "method": {"name": "r²SCAN", "program": "dft", "known_error": "These runs use the DFT code's usual PAW data, as the ground state did."}, "notes": ["The gradients are for atoms at rest. Vzz is the tensor's principal value of largest size. A coupling is the size of eQVzz/h, for the isotope's tabulated quadrupole moment Q (Stone, IAEA, INDC(NDS)-0833, 2021). A site's number counts its element's sites in the structure's order.", "Spin–orbit coupling is left out, which can move the gradients at and beside Au. In our tests it moved some heavy elements' by next to nothing, and Bi's in Bi₂Se₃ by over half.", "The gradients are those of the magnetic state, whose order, uneven filling of the orbitals or slight distortion can give a site a gradient or an asymmetry that the structure's symmetry forbids. Where it makes a site's atoms differ, the largest is given. An NQR line leaves out the hyperfine field of that order, which would split it."], "caution": "Some of these results are doubtful; see the notes after them.", "structure": {"cell": {"a": 13.177, "b": 4.822, "c": 13.713, "beta": 109.21}, "sites": [["Ba", "2e", 0.0259, 0.25, 0.3875], ["Ba", "2e", 0.1016, 0.25, 0.9361], ["Ba", "2e", 0.3927, 0.25, 0.5457], ["Ba", "2e", 0.5804, 0.25, 0.8934], ["Ba", "2e", 0.6878, 0.25, 0.2418], ["Ba", "2e", 0.7506, 0.25, 0.7211], ["Au", "2e", 0.0706, 0.25, 0.167], ["Au", "2e", 0.347, 0.25, 0.9262], ["Au", "2e", 0.8135, 0.25, 0.4959], ["Ge", "2e", 0.4516, 0.25, 0.3023]], "relaxed_in": "r²SCAN", "starting_structure": "a calculated one from the Alexandria database"}, "values": {"sites": {"Ba1": {"Vzz_1e21_V_per_m2": 1.74, "asymmetry": 0.22, "isotope": "137Ba", "quadrupole_coupling_size_MHz": 9.92, "highest_NQR_line_MHz": 5.0}, "Ba2": {"Vzz_1e21_V_per_m2": -1.99, "asymmetry": 0.73, "isotope": "137Ba", "quadrupole_coupling_size_MHz": 11.4, "highest_NQR_line_MHz": 6.16}, "Ba3": {"Vzz_1e21_V_per_m2": 7.98, "asymmetry": 0.18, "isotope": "137Ba", "quadrupole_coupling_size_MHz": 45.5, "highest_NQR_line_MHz": 22.9}, "Ba4": {"Vzz_1e21_V_per_m2": 11.7, "asymmetry": 0.03, "isotope": "137Ba", "quadrupole_coupling_size_MHz": 66.8, "highest_NQR_line_MHz": 33.4}, "Ba5": {"Vzz_1e21_V_per_m2": -5.1, "asymmetry": 0.39, "isotope": "137Ba", "quadrupole_coupling_size_MHz": 29.1, "highest_NQR_line_MHz": 14.9}, "Ba6": {"Vzz_1e21_V_per_m2": 11.4, "asymmetry": 0.01, "isotope": "137Ba", "quadrupole_coupling_size_MHz": 65.0, "highest_NQR_line_MHz": 32.5}, "Au1": {"Vzz_1e21_V_per_m2": 4.17, "asymmetry": 0.73, "Vzz_axis": "at 62° to its shortest bond (to Ba)", "isotope": "197Au", "quadrupole_coupling_size_MHz": 55.2, "highest_NQR_line_MHz": 29.9}, "Au2": {"Vzz_1e21_V_per_m2": 5.03, "asymmetry": 0.44, "Vzz_axis": "at 41° to its shortest bond (to Ba)", "isotope": "197Au", "quadrupole_coupling_size_MHz": 66.5, "highest_NQR_line_MHz": 34.3}, "Au3": {"Vzz_1e21_V_per_m2": 8.92, "asymmetry": 0.79, "Vzz_axis": "at 48° to its shortest bond (to Ba)", "isotope": "197Au", "quadrupole_coupling_size_MHz": 118, "highest_NQR_line_MHz": 64.8}, "Ge": {"Vzz_1e21_V_per_m2": -4.58, "asymmetry": 0.92, "isotope": "73Ge", "quadrupole_coupling_size_MHz": 21.7, "highest_NQR_line_MHz": 3.36}}}, "ground_state": {"method": "r²SCAN", "program": "dft", "energy_above_hull_meV_per_atom": 62, "magnetic_order": "ferromagnetic", "kind_of_order_is_decided_in_this_method": false}, "notes_on_the_results": {"notes": ["By Löwdin's projections in the DFT code, Au1's d orbitals hold 9.72 electrons, and dxy + dx²−y² − (dxz + dyz)/2 − dz² is 0.00, with z along the axis of Vzz; Au2's d orbitals hold 9.71 electrons, and dxy + dx²−y² − (dxz + dyz)/2 − dz² is +0.01, with z along the axis of Vzz; Au3's d orbitals hold 9.72 electrons, and dxy + dx²−y² − (dxz + dyz)/2 − dz² is +0.01, with z along the axis of Vzz. These counts move charge from anions to cations, so they compare only between sites with like neighbours, and to about 0.03 electron. A positive imbalance makes Vzz more positive, but uneven p orbitals, which aren't counted, often outweigh it.", "The gradient at Au1, Au2 and Au3 is less sure than the known error says. Those of linear gold(I) were 11 to 38% too small, and those of square-planar gold(III) up to 1.9 mm/s off, most of all where the measured one is near zero.", "At Ba1, Ba2, Ba3, Ba4, Ba5, Ba6 and Ge, a coarser mesh of k-points may change the gradient by up to a quarter, or by 0.04 × 10²¹ V/m² where it is small.", "Where the asymmetry is near 1, Vzz's sign and axis say little.", "The remaining notes are on the crystal's structure and ground state.", "The magnetic order is undecided, since no order with opposed spins was tried. DFT often gives a metal weak moments that the real one lacks, so this one's may not be real."]}, "run_times": {"this_property": ["r²SCAN single point with electric field gradients (20 atoms, 224 k-points, spin-polarised): 9.4 min on 16 vCPUs (Intel Xeon).", "r²SCAN single point with electric field gradients on a coarser k-mesh as a check (20 atoms, 120 k-points, spin-polarised): 4.8 min on 16 vCPUs (Intel Xeon).", "r²SCAN single point (20 atoms, 120 k-points, spin-polarised): 4.3 min on 16 vCPUs (Intel Xeon).", "Together these used 4.9 vCPU-hours."]}}